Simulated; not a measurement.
{"formula": "KSrMnI5", "space_group": "C2/c", "property": "electric field gradients and quadrupole couplings", "method": {"name": "r²SCAN+U+rVV10 (U = 1.7 eV on Mn)", "program": "dft", "known_error": "In our tests on 74 crystals, none a known magnet or with a U, 83 quadrupole couplings lay typically 10% from the measured ones, but small ones can be far off, and in four salts with nearly degenerate d orbitals Fe's Mössbauer splittings were mostly 1.6 to 3 times too large."}, "notes": ["The gradients are for atoms at rest. Vzz is the tensor's principal value of largest size. A coupling is the size of eQVzz/h, for the isotope's tabulated quadrupole moment Q (Stone, IAEA, INDC(NDS)-0833, 2021). A site's number counts its element's sites in the structure's order.", "Spin–orbit coupling is left out, which can move the gradients at and beside I. In our tests it moved some heavy elements' by next to nothing, and Bi's in Bi₂Se₃ by over half.", "The gradients are those of the magnetic state, whose order, uneven filling of the orbitals or slight distortion can give a site a gradient or an asymmetry that the structure's symmetry forbids. Where it makes a site's atoms differ, the largest is given. An NQR line leaves out the hyperfine field of that order, which would split it.", "The remaining notes are on the crystal's structure and ground state.", "In our tests on five chlorides and bromides, the gap in r²SCAN with a U was up to 1.5 eV too narrow.", "With spin–orbit coupling a gap in r²SCAN+U+rVV10 is usually too narrow, so it needn't be nearer the real one than the gap without.", "r²SCAN+U+rVV10 can choose the wrong magnetic order, or give one to a crystal that really has none."], "caution": "The crystal's structure or ground state is in some doubt; see the notes after the results.", "structure": {"cell": {"a": 10.266, "b": 13.608, "c": 11.195, "beta": 112.88}, "sites": [["K", "4e", 0, 0.3608, 0.25], ["Sr", "4a", 0, 0, 0], ["Mn", "4e", 0, 0.6816, 0.25], ["I", "4e", 0, 0.1071, 0.25], ["I", "8f", 0.1416, 0.2087, 0.6376], ["I", "8f", 0.1707, 0.4335, 0.9503]], "relaxed_in": "r²SCAN+U+rVV10 (U = 1.7 eV on Mn)", "starting_structure": "a calculated one from the Alexandria database"}, "values": {"sites": {"K": {"Vzz_1e21_V_per_m2": 1.61, "asymmetry": 0.31, "isotope": "39K", "quadrupole_coupling_size_MHz": 2.35, "highest_NQR_line_MHz": 1.19}, "Sr": {"Vzz_1e21_V_per_m2": -4.3, "asymmetry": 0.33, "isotope": "87Sr", "quadrupole_coupling_size_MHz": 31.7, "highest_NQR_line_MHz": 5.24}, "Mn": {"Vzz_1e21_V_per_m2": -1.04, "asymmetry": 0.58, "isotope": "55Mn", "quadrupole_coupling_size_MHz": 8.26, "highest_NQR_line_MHz": 2.34}, "I1": {"Vzz_1e21_V_per_m2": -9.56, "asymmetry": 0.55, "Vzz_axis": "at 85° to its shortest bond (to Sr)", "isotope": "127I", "quadrupole_coupling_size_MHz": 159, "highest_NQR_line_MHz": 45.3}, "I2": {"Vzz_1e21_V_per_m2": 22.5, "asymmetry": 0.33, "Vzz_axis": "towards a neighbouring Mn", "isotope": "127I", "quadrupole_coupling_size_MHz": 375, "highest_NQR_line_MHz": 110}, "I3": {"Vzz_1e21_V_per_m2": 21.1, "asymmetry": 0.14, "Vzz_axis": "towards a neighbouring Mn", "isotope": "127I", "quadrupole_coupling_size_MHz": 351, "highest_NQR_line_MHz": 105}}}, "ground_state": {"method": "r²SCAN+U+rVV10", "program": "dft", "energy_above_hull_meV_per_atom": 63, "magnetic_order": "antiferromagnetic", "kind_of_order_is_decided_in_this_method": false}, "notes_on_the_results": {"notes": ["By Löwdin's projections, I1's p orbital along the axis of Vzz holds 1.87 electrons, and the two across it 1.81 each on average; I2's p orbital along the axis of Vzz holds 1.76 electrons, and the two across it 1.89 each on average; I3's p orbital along the axis of Vzz holds 1.76 electrons, and the two across it 1.89 each on average. These counts move charge from anions to cations, so they compare only between sites with like neighbours, and to about 0.03 electron. In our tests an imbalance of under 0.2 electron followed the gradient poorly.", "The remaining notes are on the crystal's structure and ground state.", "The magnetic order is undecided, since the lowest states are too close to rank with confidence.", "The gap depends on the order: in r²SCAN+U+rVV10 and on the same k-points, another state, with a net moment of 5.0 μB per formula unit, has a gap that is 0.17 eV narrower."]}, "run_times": {"this_property": ["r²SCAN+U+rVV10 single point with electric field gradients (16 atoms, 63 k-points, spin-polarised): 2.2 min on 16 vCPUs (Intel Xeon).", "r²SCAN+U+rVV10 single point (16 atoms, 63 k-points, spin-polarised): 3.4 min on 16 vCPUs (Intel Xeon).", "Together these used 90 vCPU-minutes."]}}